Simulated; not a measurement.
{"formula": "Ti2NbGa", "space_group": "Cmcm", "property": "plasma frequency and Fermi velocity", "method": {"name": "r²SCAN", "program": "The DFT code and BoltzTraP2 26.3.1", "known_error": "In our tests on 28 metals, its plasma frequencies missed the measured ones by 13% in the median and were mostly too high, most of all in the magnets Fe and FeSn, at 1.7 and 2.6 times the measured."}, "notes": ["BoltzTraP2 interpolated the bands from 704 irreducible k-points. The sums over the Fermi surface are at 300 K, without spin–orbit coupling. The plasma frequency is Drude's, unscreened. All electrons are taken to have one mean free path λ, which isn't calculated. Correlations that make electrons heavier are left out."], "structure": {"cell": {"a": 6.038, "b": 9.35, "c": 4.639}, "sites": [["Ti", "8g", 0.2348, 0.1003, 0.25], ["Nb", "4c", 0, 0.3648, 0.25], ["Ga", "4c", 0, 0.8378, 0.25]], "relaxed_in": "r²SCAN", "starting_structure": "a calculated one, made by putting other elements into a structure from the Materials Project or the Crystallography Open Database and relaxing it with the learned potential PET-OMat"}, "values": {"plasma_frequency_eV": 3.12, "rms_fermi_velocity_1e5_m_per_s": 2.81, "resistivity_times_mean_free_path_1e-16_ohm_m2": 15.0, "lowest_plasma_frequency_eV": 3.03, "highest_plasma_frequency_eV": 3.18, "resistivity_times_mean_free_path_along_best_axis_1e-16_ohm_m2": 14.6, "resistivity_times_mean_free_path_along_worst_axis_1e-16_ohm_m2": 15.6}, "ground_state": {"method": "r²SCAN", "program": "dft", "energy_above_hull_meV_per_atom": 0, "magnetic_order": "none"}, "notes_on_the_results": {"notes": ["The plasma frequency is 3.18 eV along c, 3.15 along a and 3.03 along b, with a root mean square of 3.12. On their own k-mesh, these sums have 0.77 states per eV and atom at the Fermi level.", "The resistivity times λ is 14.6 × 10⁻¹⁶ Ω m² along a, 14.9 along b and 15.6 along c, with a harmonic mean of 15.0."]}, "run_times": {"this_property": ["r²SCAN single point with band energies (8 atoms, 360 k-points, bands at 106 k-points): 21 s on 4 vCPUs (AMD EPYC).", "r²SCAN single point with band energies, 4 runs (8 atoms, 360 k-points): from 10 s (bands at 283 k-points) to 15 s (bands at 704 k-points) on 16 vCPUs (AMD EPYC), summing to 50 s.", "BoltzTraP2, band interpolation and Boltzmann transport, 3 runs (8 atoms): from 5 s (6 bands, 106 irreducible k-points) to 6 s (7 bands, 704 irreducible k-points) on 4 vCPUs (AMD EPYC), summing to 16 s.", "Together these used 16 vCPU-minutes."]}}